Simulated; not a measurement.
{"formula": "Sc5CoAg2", "space_group": "Pbam", "property": "electric field gradients and quadrupole couplings", "method": {"name": "r²SCAN", "program": "dft", "known_error": "In our tests on 74 crystals, none a known magnet or with a U, 83 quadrupole couplings lay typically 10% from the measured ones, but small ones can be far off, and in four salts with nearly degenerate d orbitals Fe's Mössbauer splittings were mostly 1.6 to 3 times too large."}, "notes": ["The gradients are for atoms at rest. Vzz is the tensor's principal value of largest size. A coupling is the size of eQVzz/h, for the isotope's tabulated quadrupole moment Q (Stone, IAEA, INDC(NDS)-0833, 2021). A site's number counts its element's sites in the structure's order.", "The gradients are those of the magnetic state, whose order, uneven filling of the orbitals or slight distortion can give a site a gradient or an asymmetry that the structure's symmetry forbids. Where it makes a site's atoms differ, the largest is given. An NQR line leaves out the hyperfine field of that order, which would split it.", "The remaining notes are on the crystal's structure and ground state.", "r²SCAN puts the magnetic metals Cr, Fe and Co too low in energy beside many of their compounds, so one that has been made can seem unstable, most of all where that element is among its competing phases.", "A non-collinear magnetic order, of which none was calculated, may be lower.", "r²SCAN can give a metal moments that are too large, or that the real one lacks, and can choose the wrong order."], "caution": "Some of these results are doubtful; see the notes after them.", "structure": {"cell": {"a": 6.131, "b": 11.121, "c": 4.697}, "sites": [["Sc", "2a", 0, 0, 0], ["Sc", "4g", 0.1346, 0.2883, 0], ["Sc", "4h", 0.1652, 0.5987, 0.5], ["Co", "2c", 0, 0.5, 0], ["Ag", "4h", 0.1159, 0.8583, 0.5]], "relaxed_in": "r²SCAN", "starting_structure": "a calculated one from the Alexandria database"}, "values": {"sites": {"Sc1": {"Vzz_1e21_V_per_m2": 1.17, "asymmetry": 0.29, "Vzz_axis": "at 73° to its shortest bond (to Ag)", "isotope": "45Sc", "quadrupole_coupling_size_MHz": 6.21, "highest_NQR_line_MHz": 1.32}, "Sc2": {"Vzz_1e21_V_per_m2": -1.11, "asymmetry": 0.5, "Vzz_axis": "at 62° to its shortest bond (to Co)", "isotope": "45Sc", "quadrupole_coupling_size_MHz": 5.9, "highest_NQR_line_MHz": 1.23}, "Sc3": {"Vzz_1e21_V_per_m2": -1.05, "asymmetry": 0.7, "Vzz_axis": "along c", "isotope": "45Sc", "quadrupole_coupling_size_MHz": 5.56, "highest_NQR_line_MHz": 1.13}, "Co": {"Vzz_1e21_V_per_m2": 6.85, "asymmetry": 0.31, "isotope": "59Co", "quadrupole_coupling_size_MHz": 69.6, "highest_NQR_line_MHz": 14.8}, "Ag": {"Vzz_1e21_V_per_m2": 6.52, "asymmetry": 0.93}}}, "ground_state": {"method": "r²SCAN", "program": "dft", "energy_above_hull_meV_per_atom": 47, "magnetic_order": "ferrimagnetic", "kind_of_order_is_decided_in_this_method": false}, "notes_on_the_results": {"notes": ["At Co and Ag, a coarser mesh of k-points may change the gradient by up to a quarter, or by 0.04 × 10²¹ V/m² where it is small.", "Where the asymmetry is near 1, Vzz's sign and axis say little."]}, "run_times": {"this_property": ["r²SCAN single point with electric field gradients, 6 runs (16 atoms, spin-polarised): from 80 s to 5.4 min (both of those: 630 k-points) on 16 vCPUs, summing to 17 min."]}}